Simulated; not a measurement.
{"material": "amorphous Mg₂Nb₂O₇ on 4H-SiC", "family": "amorphous insulators on GaN and silicon carbide", "design": {"channel": "4H-SiC", "host": "Mg", "guest": "Nb", "share": 0.5, "nitrogen": 0}, "what": "one periodic stack of amorphous Mg₂Nb₂O₇ and 4H-SiC(0001), with two interfaces", "formula": "Mg18Nb18C120H24O75Si120", "method": "Quenched from the melt with the learned potential PET-MAD, and partly relaxed in r²SCAN with the channel's inner planes held. The barriers use this stack's line-up, HSE06 edges for the channel, and dielectric-dependent PBE0 edges for the vibrating glass. The channel is two mirrored halves, whose backs are capped with hydrogen and face each other across a gap.", "check_against_measurements": {"summary": "Barriers for holes were compared with 18 photoemission values from three groups, mostly of simple oxides on GaN. A change of insulator within one group's values was 0.63 eV off, against 1.03 eV for predicting no change, but among the metal oxides alone it was hardly better than predicting no change. Barriers for electrons failed the same check (1.6 eV off, no better than no change), and oxynitrides, the interface's own dipole and the other properties are unchecked.", "properties": {"barrier for holes": {"bar": "missed, with an error in a change of 0.63 eV, where 0.5 was allowed and predicting no change gives 1.03", "least_change_taken_as_resolved": "0.65 eV"}}, "failed": {"barrier for electrons": "an error in a change of 1.63 eV, against a bar of 0.50 and 1.60 for predicting no change"}}, "known_limit": "Against 12 measured cases on GaN and SiC, ten of this method's conduction edges were within about 0.8 eV, as often high as low. MgO's was about 3 eV too low, and that of an oxide of Al and Ti 1.5 eV too high. So a change in the barrier for electrons between insulators was no better than predicting none.", "caveats": ["By our own rule, a cell is partly crystallised if its cations' strongest Bragg peak is over half a perfect crystal's. Glassy ones have 0.15 to 0.4 of it, and some lie between.", "The hybrid's gaps of these glasses can miss those of real films by about 2 eV either way. Silica's is 9.9 eV against a measured 8.9 (Afanas'ev and Stesmans, 2000), and MgO's barriers on GaN are 2.3 eV for holes and 0.1 for electrons, against a measured 1.2 and 2.8 (Supardan and colleagues, 2019)."], "quench_ps": 14.1, "partly_crystallised": false, "strongest_bragg_peak_of_the_cations": 0.242, "barriers_ev": {"electrons": 0.053, "holes": 2.49}, "r2scan_gap_at_one_k_point_ev": 1.787, "largest_force_left_ev_angstrom": 0.408, "structure_from_learned_potential": {"lattice_angstrom": [[9.228, 5.328, 0.0], [-9.228, 5.328, 0.0], [0.0, 0.0, 45.941]], "sites_fractional": [["Si", 0.0006, 0.5063, 0.5952], ["Si", 0.1641, 0.8392, 0.5966], ["Si", 0.9978, 0.003, 0.5957], ["Si", 0.1652, 0.3383, 0.5975], ["Si", 0.333, 0.6695, 0.5991], ["Si", 0.3308, 0.1694, 0.5959], ["Si", 0.4981, 0.5012, 0.5968], ["Si", 0.667, 0.84, 0.5965], ["Si", 0.4938, 0.9992, 0.5972], ["Si", 0.664, 0.3369, 0.5962], ["Si", 0.8353, 0.6704, 0.596], ["Si", 0.8363, 0.1742, 0.5974], ["C", 0.1684, 0.6726, 0.5834], ["C", 0.3315, 0.0035, 0.5826], ["C", 0.1648, 0.1704, 0.583], ["C", 0.3333, 0.5036, 0.5837], ["C", 0.4978, 0.8345, 0.5832], ["C", 0.498, 0.3355, 0.5826], ["C", 0.6661, 0.6694, 0.5838], ["C", 0.8338, 0.0061, 0.5826], ["C", 0.6649, 0.1687, 0.5841], ["C", 0.8317, 0.5023, 0.5825], ["C", 0.9985, 0.8368, 0.582], ["C", 0.0003, 0.3385, 0.5827], ["Si", 0.1677, 0.668, 0.5421], ["Si", 0.3331, 0.0004, 0.5417], ["Si", 0.1662, 0.1674, 0.5418], ["Si", 0.3333, 0.501, 0.5423], ["Si", 0.4991, 0.8331, 0.5422], ["Si", 0.4994, 0.3335, 0.5416], ["Si", 0.6663, 0.6671, 0.5421], ["Si", 0.8334, 0.0013, 0.5418], ["Si", 0.6663, 0.1667, 0.5424], ["Si", 0.8329, 0.5002, 0.5415], ["Si", 0.9998, 0.8339, 0.5415], ["Si", 0.0001, 0.3339, 0.5418], ["C", 0.1667, 0.5, 0.5281], ["C", 0.3333, 0.8333, 0.5281], ["C", 0.1667, 1.0, 0.5281], ["C", 0.3333, 0.3333, 0.5281], ["C", 0.5, 0.6667, 0.5281], ["C", 0.5, 0.1667, 0.5281], ["C", 0.6667, 0.5, 0.5281], ["C", 0.8333, 0.8333, 0.5281], ["C", 0.6667, 1.0, 0.5281], ["C", 0.8333, 0.3333, 0.5281], ["C", 0.0, 0.6667, 0.5281], ["C", 0.0, 0.1667, 0.5281], ["Si", 0.1667, 0.5, 0.4869], ["Si", 0.3333, 0.8333, 0.4869], ["Si", 0.1667, 1.0, 0.4869], ["Si", 0.3333, 0.3333, 0.4869], ["Si", 0.5, 0.6667, 0.4869], ["Si", 0.5, 0.1667, 0.4869], ["Si", 0.6667, 0.5, 0.4869], ["Si", 0.8333, 0.8333, 0.4869], ["Si", 0.6667, 1.0, 0.4869], ["Si", 0.8333, 0.3333, 0.4869], ["Si", 0.0, 0.6667, 0.4869], ["Si", 0.0, 0.1667, 0.4869], ["C", 0.1667, 0.6667, 0.4732], ["C", 0.3333, 0.0, 0.4732], ["C", 0.1667, 0.1667, 0.4732], ["C", 0.3333, 0.5, 0.4732], ["C", 0.5, 0.8333, 0.4732], ["C", 0.5, 0.3333, 0.4732], ["C", 0.6667, 0.6667, 0.4732], ["C", 0.8333, 0.0, 0.4732], ["C", 0.6667, 0.1667, 0.4732], ["C", 0.8333, 0.5, 0.4732], ["C", 0.0, 0.8333, 0.4732], ["C", 0.0, 0.3333, 0.4732], ["Si", 0.1667, 0.6667, 0.4321], ["Si", 0.3333, 0.0, 0.4321], ["Si", 0.1667, 0.1667, 0.4321], ["Si", 0.3333, 0.5, 0.4321], ["Si", 0.5, 0.8333, 0.4321], ["Si", 0.5, 0.3333, 0.4321], ["Si", 0.6667, 0.6667, 0.4321], ["Si", 0.8333, 0.0, 0.4321], ["Si", 0.6667, 0.1667, 0.4321], ["Si", 0.8333, 0.5, 0.4321], ["Si", 0.0, 0.8333, 0.4321], ["Si", 0.0, 0.3333, 0.4321], ["C", 1.0, 0.5, 0.4185], ["C", 0.1667, 0.8333, 0.4185], ["C", 0.0, 0.0, 0.4185], ["C", 0.1667, 0.3333, 0.4185], ["C", 0.3333, 0.6667, 0.4185], ["C", 0.3333, 0.1667, 0.4185], ["C", 0.5, 0.5, 0.4185], ["C", 0.6667, 0.8333, 0.4185], ["C", 0.5, 1.0, 0.4185], ["C", 0.6667, 0.3333, 0.4185], ["C", 0.8333, 0.6667, 0.4185], ["C", 0.8333, 0.1667, 0.4185], ["Si", 1.0, 0.5, 0.3773], ["Si", 0.1667, 0.8333, 0.3773], ["Si", 0.0, 0.0, 0.3773], ["Si", 0.1667, 0.3333, 0.3773], ["Si", 0.3333, 0.6667, 0.3773], ["Si", 0.3333, 0.1667, 0.3773], ["Si", 0.5, 0.5, 0.3773], ["Si", 0.6667, 0.8333, 0.3773], ["Si", 0.5, 1.0, 0.3773], ["Si", 0.6667, 0.3333, 0.3773], ["Si", 0.8333, 0.6667, 0.3773], ["Si", 0.8333, 0.1667, 0.3773], ["C", 0.1667, 0.6667, 0.3636], ["C", 0.3333, 0.0, 0.3636], ["C", 0.1667, 0.1667, 0.3636], ["C", 0.3333, 0.5, 0.3636], ["C", 0.5, 0.8333, 0.3636], ["C", 0.5, 0.3333, 0.3636], ["C", 0.6667, 0.6667, 0.3636], ["C", 0.8333, 0.0, 0.3636], ["C", 0.6667, 0.1667, 0.3636], ["C", 0.8333, 0.5, 0.3636], ["C", 0.0, 0.8333, 0.3636], ["C", 0.0, 0.3333, 0.3636], ["H", 0.1667, 0.6667, 0.3403], ["H", 0.3333, 0.0, 0.3403], ["H", 0.1667, 0.1667, 0.3403], ["H", 0.3333, 0.5, 0.3403], ["H", 0.5, 0.8333, 0.3403], ["H", 0.5, 0.3333, 0.3403], ["H", 0.6667, 0.6667, 0.3403], ["H", 0.8333, 0.0, 0.3403], ["H", 0.6667, 0.1667, 0.3403], ["H", 0.8333, 0.5, 0.3403], ["H", 0.0, 0.8333, 0.3403], ["H", 0.0, 0.3333, 0.3403], ["Si", 0.0002, 0.5023, 0.0002], ["Si", 0.1696, 0.832, 0.0006], ["Si", 0.005, 0.0047, 0.9975], ["Si", 0.1674, 0.3339, 0.0], ["Si", 0.335, 0.6679, 0.0009], ["Si", 0.3383, 0.1735, 0.9993], ["Si", 0.5022, 0.503, 0.0012], ["Si", 0.6667, 0.8288, 0.0013], ["Si", 0.4974, 0.9971, 0.9992], ["Si", 0.6644, 0.3328, 0.9997], ["Si", 0.8348, 0.667, 0.001], ["Si", 0.8321, 0.163, 0.999], ["C", 0.1677, 0.6663, 0.0146], ["C", 0.3341, 0.0026, 0.013], ["C", 0.169, 0.1674, 0.0132], ["C", 0.3341, 0.5009, 0.0137], ["C", 0.5021, 0.8342, 0.014], ["C", 0.5016, 0.3357, 0.0142], ["C", 0.6695, 0.6662, 0.015], ["C", 0.8353, 0.9987, 0.013], ["C", 0.6656, 0.1653, 0.0123], ["C", 0.8322, 0.4995, 0.0135], ["C", 0.0023, 0.8354, 0.0123], ["C", 0.9982, 0.3327, 0.0132], ["Si", 0.1668, 0.6664, 0.0552], ["Si", 0.3335, 0.0007, 0.0545], ["Si", 0.1669, 0.1664, 0.0544], ["Si", 0.3332, 0.5, 0.0548], ["Si", 0.5005, 0.8339, 0.055], ["Si", 0.5001, 0.3335, 0.055], ["Si", 0.6673, 0.6665, 0.0555], ["Si", 0.8342, 0.0001, 0.0544], ["Si", 0.6664, 0.1663, 0.0542], ["Si", 0.8328, 0.4997, 0.0548], ["Si", 0.0004, 0.8342, 0.0544], ["Si", 0.9995, 0.3331, 0.0544], ["C", 0.1667, 0.5, 0.0684], ["C", 0.3333, 0.8333, 0.0684], ["C", 0.1667, 1.0, 0.0684], ["C", 0.3333, 0.3333, 0.0684], ["C", 0.5, 0.6667, 0.0684], ["C", 0.5, 0.1667, 0.0684], ["C", 0.6667, 0.5, 0.0684], ["C", 0.8333, 0.8333, 0.0684], ["C", 0.6667, 1.0, 0.0684], ["C", 0.8333, 0.3333, 0.0684], ["C", 0.0, 0.6667, 0.0684], ["C", 0.0, 0.1667, 0.0684], ["Si", 0.1667, 0.5, 0.1096], ["Si", 0.3333, 0.8333, 0.1096], ["Si", 0.1667, 1.0, 0.1096], ["Si", 0.3333, 0.3333, 0.1096], ["Si", 0.5, 0.6667, 0.1096], ["Si", 0.5, 0.1667, 0.1096], ["Si", 0.6667, 0.5, 0.1096], ["Si", 0.8333, 0.8333, 0.1096], ["Si", 0.6667, 1.0, 0.1096], ["Si", 0.8333, 0.3333, 0.1096], ["Si", 0.0, 0.6667, 0.1096], ["Si", 0.0, 0.1667, 0.1096], ["C", 0.1667, 0.6667, 0.1233], ["C", 0.3333, 0.0, 0.1233], ["C", 0.1667, 0.1667, 0.1233], ["C", 0.3333, 0.5, 0.1233], ["C", 0.5, 0.8333, 0.1233], ["C", 0.5, 0.3333, 0.1233], ["C", 0.6667, 0.6667, 0.1233], ["C", 0.8333, 0.0, 0.1233], ["C", 0.6667, 0.1667, 0.1233], ["C", 0.8333, 0.5, 0.1233], ["C", 0.0, 0.8333, 0.1233], ["C", 0.0, 0.3333, 0.1233], ["Si", 0.1667, 0.6667, 0.1644], ["Si", 0.3333, 0.0, 0.1644], ["Si", 0.1667, 0.1667, 0.1644], ["Si", 0.3333, 0.5, 0.1644], ["Si", 0.5, 0.8333, 0.1644], ["Si", 0.5, 0.3333, 0.1644], ["Si", 0.6667, 0.6667, 0.1644], ["Si", 0.8333, 0.0, 0.1644], ["Si", 0.6667, 0.1667, 0.1644], ["Si", 0.8333, 0.5, 0.1644], ["Si", 0.0, 0.8333, 0.1644], ["Si", 0.0, 0.3333, 0.1644], ["C", 1.0, 0.5, 0.178], ["C", 0.1667, 0.8333, 0.178], ["C", 0.0, 0.0, 0.178], ["C", 0.1667, 0.3333, 0.178], ["C", 0.3333, 0.6667, 0.178], ["C", 0.3333, 0.1667, 0.178], ["C", 0.5, 0.5, 0.178], ["C", 0.6667, 0.8333, 0.178], ["C", 0.5, 1.0, 0.178], ["C", 0.6667, 0.3333, 0.178], ["C", 0.8333, 0.6667, 0.178], ["C", 0.8333, 0.1667, 0.178], ["Si", 1.0, 0.5, 0.2192], ["Si", 0.1667, 0.8333, 0.2192], ["Si", 0.0, 0.0, 0.2192], ["Si", 0.1667, 0.3333, 0.2192], ["Si", 0.3333, 0.6667, 0.2192], ["Si", 0.3333, 0.1667, 0.2192], ["Si", 0.5, 0.5, 0.2192], ["Si", 0.6667, 0.8333, 0.2192], ["Si", 0.5, 1.0, 0.2192], ["Si", 0.6667, 0.3333, 0.2192], ["Si", 0.8333, 0.6667, 0.2192], ["Si", 0.8333, 0.1667, 0.2192], ["C", 0.1667, 0.6667, 0.233], ["C", 0.3333, 0.0, 0.233], ["C", 0.1667, 0.1667, 0.233], ["C", 0.3333, 0.5, 0.233], ["C", 0.5, 0.8333, 0.233], ["C", 0.5, 0.3333, 0.233], ["C", 0.6667, 0.6667, 0.233], ["C", 0.8333, 0.0, 0.233], ["C", 0.6667, 0.1667, 0.233], ["C", 0.8333, 0.5, 0.233], ["C", 0.0, 0.8333, 0.233], ["C", 0.0, 0.3333, 0.233], ["H", 0.1667, 0.6667, 0.2562], ["H", 0.3333, 0.0, 0.2562], ["H", 0.1667, 0.1667, 0.2562], ["H", 0.3333, 0.5, 0.2562], ["H", 0.5, 0.8333, 0.2562], ["H", 0.5, 0.3333, 0.2562], ["H", 0.6667, 0.6667, 0.2562], ["H", 0.8333, 0.0, 0.2562], ["H", 0.6667, 0.1667, 0.2562], ["H", 0.8333, 0.5, 0.2562], ["H", 0.0, 0.8333, 0.2562], ["H", 0.0, 0.3333, 0.2562], ["Nb", 0.17, 0.4713, 0.8911], ["Mg", 0.6404, 0.1421, 0.7759], ["O", 0.9811, 0.8726, 0.6819], ["O", 0.2904, 0.8434, 0.855], ["O", 0.6699, 0.8118, 0.9657], ["O", 0.1792, 0.1844, 0.6826], ["O", 0.0419, 0.3217, 0.8161], ["O", 0.3291, 0.6664, 0.6349], ["O", 0.0101, 0.018, 0.9615], ["O", 0.6667, 0.8118, 0.6866], ["O", 0.415, 0.82, 0.8025], ["Mg", 0.1206, 0.279, 0.716], ["O", 0.9408, 0.343, 0.9095], ["Nb", 0.1072, 0.7316, 0.7749], ["O", 0.0072, 0.2524, 0.7608], ["O", 0.1142, 0.8321, 0.7382], ["Mg", 0.8205, 0.9797, 0.9445], ["O", 0.5273, 0.259, 0.69], ["O", 0.223, 0.6619, 0.7553], ["O", 0.8472, 0.6747, 0.6316], ["O", 0.5193, 0.521, 0.9659], ["O", 0.7571, 0.8093, 0.9164], ["Nb", 0.1847, 0.3376, 0.7827], ["O", 0.48, 0.7101, 0.7336], ["O", 0.7427, 0.05, 0.7933], ["O", 0.7666, 0.3656, 0.8484], ["O", 0.2823, 0.9894, 0.6808], ["Mg", 0.4202, 0.3399, 0.7245], ["O", 0.8712, 0.4156, 0.679], ["O", 0.1771, 0.3176, 0.9075], ["Mg", 0.0024, 0.3529, 0.6565], ["O", 0.8708, 0.5769, 0.9072], ["O", 0.5923, 0.4898, 0.7452], ["O", 0.649, 0.2703, 0.9061], ["O", 0.306, 0.5537, 0.8632], ["O", 0.1598, 0.3465, 0.6326], ["O", 0.2787, 0.3752, 0.7459], ["O", 0.903, 0.6375, 0.7751], ["Nb", 0.6809, 0.652, 0.9392], ["Nb", 0.1657, 0.0462, 0.6587], ["Mg", 0.3851, 0.9777, 0.821], ["O", 0.7354, 0.5724, 0.6797], ["O", 0.4683, 0.9302, 0.907], ["Nb", 0.934, 0.589, 0.6637], ["O", 0.1623, 0.852, 0.6319], ["Mg", 0.2699, 0.6661, 0.8347], ["O", 0.0867, 0.6044, 0.8095], ["O", 0.6814, 0.8594, 0.6315], ["O", 0.9157, 0.9058, 0.7798], ["O", 0.7509, 0.9858, 0.7364], ["Mg", 0.3104, 0.1016, 0.7759], ["Nb", 0.9347, 0.4121, 0.8203], ["O", 0.9958, 0.5071, 0.9648], ["Nb", 0.5731, 0.4113, 0.6635], ["Mg", 0.9977, 0.3395, 0.9488], ["O", 0.2045, 0.8621, 0.9128], ["Mg", 0.3156, 0.4892, 0.6588], ["O", 0.3203, 0.1699, 0.632], ["O", 0.1581, 0.4448, 0.6901], ["O", 0.9973, 0.5118, 0.6309], ["O", 0.1725, 0.8157, 0.9649], ["Nb", 0.5904, 0.8941, 0.7115], ["O", 0.6228, 0.063, 0.689], ["O", 0.6527, 0.353, 0.632], ["Mg", 0.0098, 0.6691, 0.9394], ["O", 0.3141, 0.5337, 0.7983], ["Nb", 0.3574, 0.9846, 0.8842], ["O", 0.488, 0.1493, 0.7965], ["Nb", 0.873, 0.0428, 0.7693], ["O", 0.2144, 0.624, 0.9173], ["O", 0.6064, 0.7149, 0.7836], ["O", 0.3525, 0.1987, 0.9635], ["O", 0.3432, 0.6868, 0.9656], ["O", 0.0233, 0.4814, 0.8638], ["Mg", 0.6177, 0.6305, 0.7109], ["O", 0.3581, 0.1569, 0.9096], ["O", 0.4908, 0.4883, 0.633], ["O", 0.4541, 0.4655, 0.6882], ["O", 0.0282, 0.0687, 0.7304], ["O", 0.8368, 0.6679, 0.9637], ["Nb", 0.5198, 0.2934, 0.9307], ["O", 0.6475, 0.3304, 0.9641], ["Mg", 0.8096, 0.8172, 0.6547], ["Nb", 0.9808, 0.8815, 0.7234], ["O", 0.1065, 0.6858, 0.6824], ["O", 0.4514, 0.1264, 0.8549], ["O", 0.9984, 0.9969, 0.6319], ["O", 0.8355, 0.1546, 0.9633], ["O", 0.3609, 0.1399, 0.7347], ["Nb", 0.7049, 0.6055, 0.7757], ["O", 0.4716, 0.9765, 0.9637], ["O", 0.5203, 0.0155, 0.7414], ["O", 0.2223, 0.2019, 0.7952], ["O", 0.2093, 0.9042, 0.794], ["O", 0.161, 0.3295, 0.9649], ["Nb", 0.8361, 0.4103, 0.8893], ["O", 0.635, 0.4843, 0.8061], ["O", 0.5728, 0.4786, 0.9154], ["O", 0.8418, 0.1833, 0.6331], ["O", 0.8031, 0.3365, 0.7914], ["Mg", 0.2202, 0.6357, 0.7107], ["Nb", 0.4256, 0.6992, 0.7755], ["Mg", 0.5792, 0.2961, 0.8268], ["O", 0.3864, 0.8392, 0.6983], ["Mg", 0.1888, 0.1925, 0.9398], ["O", 0.7974, 0.7431, 0.7329], ["Nb", 0.33, 0.8191, 0.9385], ["Mg", 0.304, 0.8269, 0.6563], ["O", 0.4833, 0.986, 0.6324], ["Nb", 0.4414, 0.0626, 0.7081], ["Mg", 0.6652, 0.0236, 0.6495]]}, "structure_after_r2scan": {"lattice_angstrom": [[9.228, 5.328, 0.0], [-9.228, 5.328, 0.0], [0.0, 0.0, 45.941]], "sites_fractional": [["Si", 0.0004, 0.503, 0.5954], ["Si", 0.1646, 0.8394, 0.5968], ["Si", 0.9996, 0.0028, 0.5946], ["Si", 0.1672, 0.3368, 0.5968], ["Si", 0.3336, 0.6675, 0.5977], ["Si", 0.3331, 0.1693, 0.5967], ["Si", 0.4978, 0.5001, 0.5968], ["Si", 0.6682, 0.8398, 0.5964], ["Si", 0.4954, 0.999, 0.5965], ["Si", 0.6669, 0.3361, 0.5962], ["Si", 0.8343, 0.6667, 0.5966], ["Si", 0.8381, 0.1718, 0.5963], ["C", 0.1677, 0.6714, 0.5837], ["C", 0.3325, 0.0036, 0.5828], ["C", 0.168, 0.17, 0.5829], ["C", 0.334, 0.5022, 0.583], ["C", 0.499, 0.8341, 0.5829], ["C", 0.4995, 0.3347, 0.5831], ["C", 0.6663, 0.6684, 0.5842], ["C", 0.8347, 0.0041, 0.582], ["C", 0.6663, 0.1677, 0.5838], ["C", 0.8331, 0.5009, 0.5824], ["C", 0.998, 0.8345, 0.5824], ["C", 0.002, 0.3373, 0.5824], ["Si", 0.1672, 0.6677, 0.5422], ["Si", 0.3331, 0.0007, 0.5418], ["Si", 0.1672, 0.1674, 0.5417], ["Si", 0.3335, 0.5006, 0.542], ["Si", 0.4996, 0.833, 0.542], ["Si", 0.4995, 0.3331, 0.5418], ["Si", 0.6663, 0.6669, 0.5423], ["Si", 0.8335, 0.0007, 0.5414], ["Si", 0.6665, 0.1666, 0.5421], ["Si", 0.8332, 0.5, 0.5415], ["Si", 0.9995, 0.8331, 0.5416], ["Si", 0.0004, 0.3338, 0.5416], ["C", 0.1667, 0.5, 0.5281], ["C", 0.3333, 0.8333, 0.5281], ["C", 0.1667, 1.0, 0.5281], ["C", 0.3333, 0.3333, 0.5281], ["C", 0.5, 0.6667, 0.5281], ["C", 0.5, 0.1667, 0.5281], ["C", 0.6667, 0.5, 0.5281], ["C", 0.8333, 0.8333, 0.5281], ["C", 0.6667, 1.0, 0.5281], ["C", 0.8333, 0.3333, 0.5281], ["C", 0.0, 0.6667, 0.5281], ["C", 0.0, 0.1667, 0.5281], ["Si", 0.1667, 0.5, 0.4869], ["Si", 0.3333, 0.8333, 0.4869], ["Si", 0.1667, 1.0, 0.4869], ["Si", 0.3333, 0.3333, 0.4869], ["Si", 0.5, 0.6667, 0.4869], ["Si", 0.5, 0.1667, 0.4869], ["Si", 0.6667, 0.5, 0.4869], ["Si", 0.8333, 0.8333, 0.4869], ["Si", 0.6667, 1.0, 0.4869], ["Si", 0.8333, 0.3333, 0.4869], ["Si", 0.0, 0.6667, 0.4869], ["Si", 0.0, 0.1667, 0.4869], ["C", 0.1667, 0.6667, 0.4732], ["C", 0.3333, 0.0, 0.4732], ["C", 0.1667, 0.1667, 0.4732], ["C", 0.3333, 0.5, 0.4732], ["C", 0.5, 0.8333, 0.4732], ["C", 0.5, 0.3333, 0.4732], ["C", 0.6667, 0.6667, 0.4732], ["C", 0.8333, 0.0, 0.4732], ["C", 0.6667, 0.1667, 0.4732], ["C", 0.8333, 0.5, 0.4732], ["C", 0.0, 0.8333, 0.4732], ["C", 0.0, 0.3333, 0.4732], ["Si", 0.1667, 0.6667, 0.4321], ["Si", 0.3333, 0.0, 0.4321], ["Si", 0.1667, 0.1667, 0.4321], ["Si", 0.3333, 0.5, 0.4321], ["Si", 0.5, 0.8333, 0.4321], ["Si", 0.5, 0.3333, 0.4321], ["Si", 0.6667, 0.6667, 0.4321], ["Si", 0.8333, 0.0, 0.4321], ["Si", 0.6667, 0.1667, 0.4321], ["Si", 0.8333, 0.5, 0.4321], ["Si", 0.0, 0.8333, 0.4321], ["Si", 0.0, 0.3333, 0.4321], ["C", 1.0, 0.5, 0.4185], ["C", 0.1667, 0.8333, 0.4185], ["C", 0.0, 0.0, 0.4185], ["C", 0.1667, 0.3333, 0.4185], ["C", 0.3333, 0.6667, 0.4185], ["C", 0.3333, 0.1667, 0.4185], ["C", 0.5, 0.5, 0.4185], ["C", 0.6667, 0.8333, 0.4185], ["C", 0.5, 1.0, 0.4185], ["C", 0.6667, 0.3333, 0.4185], ["C", 0.8333, 0.6667, 0.4185], ["C", 0.8333, 0.1667, 0.4185], ["Si", 1.0, 0.5, 0.3773], ["Si", 0.1667, 0.8333, 0.3773], ["Si", 0.0, 0.0, 0.3773], ["Si", 0.1667, 0.3333, 0.3773], ["Si", 0.3333, 0.6667, 0.3773], ["Si", 0.3333, 0.1667, 0.3773], ["Si", 0.5, 0.5, 0.3773], ["Si", 0.6667, 0.8333, 0.3773], ["Si", 0.5, 1.0, 0.3773], ["Si", 0.6667, 0.3333, 0.3773], ["Si", 0.8333, 0.6667, 0.3773], ["Si", 0.8333, 0.1667, 0.3773], ["C", 0.1667, 0.6667, 0.3636], ["C", 0.3333, 0.0, 0.3636], ["C", 0.1667, 0.1667, 0.3636], ["C", 0.3333, 0.5, 0.3636], ["C", 0.5, 0.8333, 0.3636], ["C", 0.5, 0.3333, 0.3636], ["C", 0.6667, 0.6667, 0.3636], ["C", 0.8333, 0.0, 0.3636], ["C", 0.6667, 0.1667, 0.3636], ["C", 0.8333, 0.5, 0.3636], ["C", 0.0, 0.8333, 0.3636], ["C", 0.0, 0.3333, 0.3636], ["H", 0.1667, 0.6667, 0.3403], ["H", 0.3333, 0.0, 0.3403], ["H", 0.1667, 0.1667, 0.3403], ["H", 0.3333, 0.5, 0.3403], ["H", 0.5, 0.8333, 0.3403], ["H", 0.5, 0.3333, 0.3403], ["H", 0.6667, 0.6667, 0.3403], ["H", 0.8333, 0.0, 0.3403], ["H", 0.6667, 0.1667, 0.3403], ["H", 0.8333, 0.5, 0.3403], ["H", 0.0, 0.8333, 0.3403], ["H", 0.0, 0.3333, 0.3403], ["Si", 0.9989, 0.5016, 0.0004], ["Si", 0.1686, 0.8291, 0.9999], ["Si", 0.0023, 0.0013, 0.9978], ["Si", 0.1659, 0.3324, 0.0003], ["Si", 0.3332, 0.6646, 0.002], ["Si", 0.3383, 0.1704, 0.9987], ["Si", 0.4988, 0.501, 0.0015], ["Si", 0.6647, 0.8267, 0.0015], ["Si", 0.4957, 0.9929, 0.9989], ["Si", 0.6636, 0.3294, 0.0002], ["Si", 0.8321, 0.6635, 0.0007], ["Si", 0.8289, 0.1591, 0.9995], ["C", 0.1661, 0.6647, 0.0148], ["C", 0.3329, 0.9999, 0.0125], ["C", 0.1685, 0.1654, 0.0128], ["C", 0.3316, 0.4978, 0.0145], ["C", 0.5008, 0.8318, 0.0144], ["C", 0.5002, 0.3338, 0.0139], ["C", 0.6679, 0.6639, 0.0149], ["C", 0.8337, 0.9962, 0.0133], ["C", 0.6632, 0.1616, 0.0127], ["C", 0.8309, 0.4976, 0.0136], ["C", 0.0008, 0.8323, 0.0119], ["C", 0.9964, 0.3311, 0.0131], ["Si", 0.1664, 0.6662, 0.0552], ["Si", 0.3332, 0.0002, 0.0542], ["Si", 0.167, 0.166, 0.0542], ["Si", 0.3327, 0.4993, 0.0552], ["Si", 0.5004, 0.8337, 0.0551], ["Si", 0.4997, 0.3332, 0.0548], ["Si", 0.6672, 0.6661, 0.0554], ["Si", 0.8338, 0.9995, 0.0545], ["Si", 0.6657, 0.1652, 0.0543], ["Si", 0.8325, 0.4994, 0.0548], ["Si", 0.0002, 0.8335, 0.0542], ["Si", 0.9991, 0.3329, 0.0544], ["C", 0.1667, 0.5, 0.0684], ["C", 0.3333, 0.8333, 0.0684], ["C", 0.1667, 1.0, 0.0684], ["C", 0.3333, 0.3333, 0.0684], ["C", 0.5, 0.6667, 0.0684], ["C", 0.5, 0.1667, 0.0684], ["C", 0.6667, 0.5, 0.0684], ["C", 0.8333, 0.8333, 0.0684], ["C", 0.6667, 1.0, 0.0684], ["C", 0.8333, 0.3333, 0.0684], ["C", 0.0, 0.6667, 0.0684], ["C", 0.0, 0.1667, 0.0684], ["Si", 0.1667, 0.5, 0.1096], ["Si", 0.3333, 0.8333, 0.1096], ["Si", 0.1667, 1.0, 0.1096], ["Si", 0.3333, 0.3333, 0.1096], ["Si", 0.5, 0.6667, 0.1096], ["Si", 0.5, 0.1667, 0.1096], ["Si", 0.6667, 0.5, 0.1096], ["Si", 0.8333, 0.8333, 0.1096], ["Si", 0.6667, 1.0, 0.1096], ["Si", 0.8333, 0.3333, 0.1096], ["Si", 0.0, 0.6667, 0.1096], ["Si", 0.0, 0.1667, 0.1096], ["C", 0.1667, 0.6667, 0.1233], ["C", 0.3333, 0.0, 0.1233], ["C", 0.1667, 0.1667, 0.1233], ["C", 0.3333, 0.5, 0.1233], ["C", 0.5, 0.8333, 0.1233], ["C", 0.5, 0.3333, 0.1233], ["C", 0.6667, 0.6667, 0.1233], ["C", 0.8333, 0.0, 0.1233], ["C", 0.6667, 0.1667, 0.1233], ["C", 0.8333, 0.5, 0.1233], ["C", 0.0, 0.8333, 0.1233], ["C", 0.0, 0.3333, 0.1233], ["Si", 0.1667, 0.6667, 0.1644], ["Si", 0.3333, 0.0, 0.1644], ["Si", 0.1667, 0.1667, 0.1644], ["Si", 0.3333, 0.5, 0.1644], ["Si", 0.5, 0.8333, 0.1644], ["Si", 0.5, 0.3333, 0.1644], ["Si", 0.6667, 0.6667, 0.1644], ["Si", 0.8333, 0.0, 0.1644], ["Si", 0.6667, 0.1667, 0.1644], ["Si", 0.8333, 0.5, 0.1644], ["Si", 0.0, 0.8333, 0.1644], ["Si", 0.0, 0.3333, 0.1644], ["C", 1.0, 0.5, 0.178], ["C", 0.1667, 0.8333, 0.178], ["C", 0.0, 0.0, 0.178], ["C", 0.1667, 0.3333, 0.178], ["C", 0.3333, 0.6667, 0.178], ["C", 0.3333, 0.1667, 0.178], ["C", 0.5, 0.5, 0.178], ["C", 0.6667, 0.8333, 0.178], ["C", 0.5, 1.0, 0.178], ["C", 0.6667, 0.3333, 0.178], ["C", 0.8333, 0.6667, 0.178], ["C", 0.8333, 0.1667, 0.178], ["Si", 1.0, 0.5, 0.2192], ["Si", 0.1667, 0.8333, 0.2192], ["Si", 0.0, 0.0, 0.2192], ["Si", 0.1667, 0.3333, 0.2192], ["Si", 0.3333, 0.6667, 0.2192], ["Si", 0.3333, 0.1667, 0.2192], ["Si", 0.5, 0.5, 0.2192], ["Si", 0.6667, 0.8333, 0.2192], ["Si", 0.5, 1.0, 0.2192], ["Si", 0.6667, 0.3333, 0.2192], ["Si", 0.8333, 0.6667, 0.2192], ["Si", 0.8333, 0.1667, 0.2192], ["C", 0.1667, 0.6667, 0.233], ["C", 0.3333, 0.0, 0.233], ["C", 0.1667, 0.1667, 0.233], ["C", 0.3333, 0.5, 0.233], ["C", 0.5, 0.8333, 0.233], ["C", 0.5, 0.3333, 0.233], ["C", 0.6667, 0.6667, 0.233], ["C", 0.8333, 0.0, 0.233], ["C", 0.6667, 0.1667, 0.233], ["C", 0.8333, 0.5, 0.233], ["C", 0.0, 0.8333, 0.233], ["C", 0.0, 0.3333, 0.233], ["H", 0.1667, 0.6667, 0.2562], ["H", 0.3333, 0.0, 0.2562], ["H", 0.1667, 0.1667, 0.2562], ["H", 0.3333, 0.5, 0.2562], ["H", 0.5, 0.8333, 0.2562], ["H", 0.5, 0.3333, 0.2562], ["H", 0.6667, 0.6667, 0.2562], ["H", 0.8333, 0.0, 0.2562], ["H", 0.6667, 0.1667, 0.2562], ["H", 0.8333, 0.5, 0.2562], ["H", 0.0, 0.8333, 0.2562], ["H", 0.0, 0.3333, 0.2562], ["Nb", 0.1921, 0.4466, 0.8924], ["Mg", 0.6316, 0.0899, 0.7726], ["O", 0.966, 0.8751, 0.6779], ["O", 0.2916, 0.7962, 0.8535], ["O", 0.6685, 0.8105, 0.966], ["O", 0.1536, 0.1654, 0.6848], ["O", 0.009, 0.2404, 0.8142], ["O", 0.3296, 0.6631, 0.6335], ["O", 0.0059, 0.0134, 0.9618], ["O", 0.6233, 0.7369, 0.6836], ["O", 0.3643, 0.7383, 0.7966], ["Mg", 0.1385, 0.2979, 0.7161], ["O", 0.9678, 0.3215, 0.9102], ["Nb", 0.1079, 0.675, 0.7745], ["O", 0.0081, 0.1849, 0.7544], ["O", 0.1495, 0.7769, 0.7359], ["Mg", 0.8162, 0.9746, 0.9441], ["O", 0.5023, 0.1946, 0.6834], ["O", 0.1853, 0.5686, 0.753], ["O", 0.8385, 0.6605, 0.6322], ["O", 0.5078, 0.5224, 0.9663], ["O", 0.7478, 0.7968, 0.9165], ["Nb", 0.1558, 0.2707, 0.7841], ["O", 0.4615, 0.6705, 0.7327], ["O", 0.7464, 0.001, 0.7831], ["O", 0.7716, 0.3244, 0.8499], ["O", 0.2378, 0.9522, 0.6864], ["Mg", 0.4168, 0.3153, 0.7299], ["O", 0.8539, 0.3528, 0.6781], ["O", 0.2137, 0.2994, 0.9072], ["Mg", 0.0086, 0.3359, 0.6551], ["O", 0.9033, 0.559, 0.9035], ["O", 0.6043, 0.4619, 0.7439], ["O", 0.6805, 0.2608, 0.9093], ["O", 0.3242, 0.5284, 0.864], ["O", 0.1676, 0.3443, 0.632], ["O", 0.2868, 0.3724, 0.7496], ["O", 0.9111, 0.5934, 0.7703], ["Nb", 0.6678, 0.6419, 0.9401], ["Nb", 0.1458, 0.0306, 0.6599], ["Mg", 0.3726, 0.918, 0.8178], ["O", 0.6946, 0.5007, 0.6776], ["O", 0.4738, 0.8996, 0.9066], ["Nb", 0.8744, 0.5153, 0.663], ["O", 0.1694, 0.8601, 0.6322], ["Mg", 0.2521, 0.6054, 0.834], ["O", 0.0656, 0.5417, 0.8092], ["O", 0.6823, 0.8613, 0.6315], ["O", 0.8359, 0.7973, 0.7804], ["O", 0.7512, 0.9237, 0.7274], ["Mg", 0.294, 0.0393, 0.7732], ["Nb", 0.9231, 0.3531, 0.8211], ["O", 0.9939, 0.5072, 0.9649], ["Nb", 0.5145, 0.3455, 0.6601], ["Mg", 0.9906, 0.3359, 0.9512], ["O", 0.2086, 0.8364, 0.9112], ["Mg", 0.3191, 0.496, 0.6575], ["O", 0.3332, 0.1763, 0.6342], ["O", 0.1611, 0.4473, 0.6883], ["O", 0.9928, 0.4987, 0.6314], ["O", 0.1724, 0.8097, 0.9641], ["Nb", 0.5643, 0.8353, 0.7084], ["O", 0.6064, 0.0148, 0.6884], ["O", 0.6628, 0.3489, 0.6322], ["Mg", 0.0075, 0.6661, 0.9388], ["O", 0.2741, 0.4594, 0.8022], ["Nb", 0.3648, 0.9457, 0.8814], ["O", 0.4763, 0.0903, 0.7937], ["Nb", 0.8613, 0.962, 0.761], ["O", 0.2385, 0.6064, 0.9172], ["O", 0.5576, 0.626, 0.7823], ["O", 0.3537, 0.1909, 0.9625], ["O", 0.3396, 0.6758, 0.9668], ["O", 0.0385, 0.4327, 0.8618], ["Mg", 0.628, 0.584, 0.7085], ["O", 0.3908, 0.1284, 0.9069], ["O", 0.4838, 0.4813, 0.6331], ["O", 0.4325, 0.4105, 0.6898], ["O", 0.0474, 0.9745, 0.7377], ["O", 0.8293, 0.6603, 0.963], ["Nb", 0.5308, 0.2708, 0.93], ["O", 0.6499, 0.3214, 0.9648], ["Mg", 0.7851, 0.7877, 0.6542], ["Nb", 0.0132, 0.8183, 0.715], ["O", 0.0211, 0.6467, 0.6875], ["O", 0.4628, 0.0798, 0.8518], ["O", 0.0066, 0.0059, 0.6305], ["O", 0.8307, 0.1491, 0.9639], ["O", 0.3758, 0.118, 0.7347], ["Nb", 0.7144, 0.5762, 0.7756], ["O", 0.4717, 0.9684, 0.9632], ["O", 0.5096, 0.9657, 0.7387], ["O", 0.2101, 0.1433, 0.793], ["O", 0.1886, 0.8508, 0.7937], ["O", 0.1581, 0.3286, 0.9652], ["Nb", 0.8587, 0.3851, 0.8893], ["O", 0.6586, 0.4526, 0.8054], ["O", 0.5865, 0.4621, 0.9176], ["O", 0.8461, 0.1775, 0.6318], ["O", 0.7779, 0.2747, 0.7944], ["Mg", 0.1791, 0.6202, 0.7096], ["Nb", 0.3815, 0.6049, 0.7727], ["Mg", 0.5913, 0.2478, 0.8222], ["O", 0.3612, 0.7995, 0.6938], ["Mg", 0.1859, 0.1875, 0.9428], ["O", 0.8266, 0.6996, 0.7247], ["Nb", 0.3316, 0.8025, 0.9386], ["Mg", 0.3115, 0.8223, 0.6518], ["O", 0.4853, 0.987, 0.6319], ["Nb", 0.4263, 0.018, 0.7071], ["Mg", 0.6689, 0.029, 0.6487]]}, "definitions": "The barrier for holes is the channel's valence edge less the insulator's, and that for electrons is the insulator's conduction edge less the channel's. By our own rule, the glass's valence edge passes over one filled level for every 20 anions, which in oxides usually puts it 0.2 to 0.7 eV under the highest, and with nitrogen can put it further. Its conduction edge passes over up to as many empty levels that are spread over fewer than ten atoms.", "run_times": ["r²SCAN and HSE06 on the channel's crystal (8 atoms): 8 s on 16 vCPUs (Intel Xeon).", "melt, quench and vibrations of the glass with PET-MAD, 6 runs (110 atoms): 2,274 to 3,875 s each on 4 vCPUs (AMD EPYC).", "r²SCAN relaxation of the glass in the DFT code, 6 runs (110 atoms): 249 to 923 s each on 16 vCPUs (AMD EPYC, Intel Xeon).", "levels of the glass in the DFT code, once with HSE06 and twice with dielectric-dependent PBE0, 6 runs (110 atoms): 264 to 522 s each on 16 vCPUs (AMD EPYC, Intel Xeon).", "melt and quench of the insulator on the channel with PET-MAD, 10 runs (279 atoms): 679 to 2,061 s each on 16 vCPUs (AMD EPYC, Intel Xeon).", "r²SCAN relaxation of the stack in the DFT code, 10 runs (375 atoms): 231 to 369 s each on 16 vCPUs (AMD EPYC, Intel Xeon)."]}